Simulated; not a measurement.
{"formula": "La6PdSe5", "space_group": "C2/m", "property": "plasma frequency and Fermi velocity", "method": {"name": "r²SCAN+rVV10", "program": "The DFT code and BoltzTraP2 26.3.1", "known_error": "In our tests on 28 metals, its plasma frequencies missed the measured ones by 13% in the median and were mostly too high, most of all in the magnets Fe and FeSn, at 1.7 and 2.6 times the measured."}, "notes": ["BoltzTraP2 interpolated the bands from 1241 irreducible k-points. The sums over the Fermi surface are at 300 K, without spin–orbit coupling. The plasma frequency is Drude's, unscreened. All electrons are taken to have one mean free path λ, which isn't calculated. Correlations that make electrons heavier are left out."], "structure": {"cell": {"a": 7.467, "b": 12.89, "c": 7.452, "beta": 109.54}, "sites": [["La", "4i", 0.2473, 0, 0.7499], ["La", "8j", 0.2464, 0.1651, 0.2464], ["Pd", "2a", 0, 0, 0], ["Se", "2d", 0, 0.5, 0.5], ["Se", "4g", 0, 0.3341, 0], ["Se", "4h", 0, 0.1703, 0.5]], "relaxed_in": "r²SCAN+rVV10", "starting_structure": "a calculated one from the Alexandria database"}, "values": {"plasma_frequency_eV": 1.79, "rms_fermi_velocity_1e5_m_per_s": 2.77, "resistivity_times_mean_free_path_1e-16_ohm_m2": 44.8, "lowest_plasma_frequency_eV": 1.64, "highest_plasma_frequency_eV": 1.95, "resistivity_times_mean_free_path_along_best_axis_1e-16_ohm_m2": 37.9, "resistivity_times_mean_free_path_along_worst_axis_1e-16_ohm_m2": 55.0}, "ground_state": {"method": "r²SCAN+rVV10", "program": "dft", "energy_above_hull_meV_per_atom": 20, "magnetic_order": "none"}, "notes_on_the_results": {"notes": ["The plasma frequency is 1.95 eV at 14° from the normal to the ab plane, 1.78 at 14° from a and 1.64 along b, with a root mean square of 1.79. On their own k-mesh, these sums have 0.45 states per eV and atom at the Fermi level.", "The resistivity times λ is 37.9 × 10⁻¹⁶ Ω m² at 8° from the normal to the ab plane, 44.6 at 8° from a and 55.0 along b, with a harmonic mean of 44.8."]}, "run_times": {"this_property": ["r²SCAN+rVV10 single point with band energies, 7 runs (12 atoms, 135 k-points): from 22 s (bands at 77 k-points) to 97 s (bands at 1,241 k-points) on 16 vCPUs (AMD EPYC), summing to 5.3 min.", "BoltzTraP2, band interpolation and Boltzmann transport, 4 runs (12 atoms): from 3 s (6 bands, 77 irreducible k-points) to 10 s (7 bands, 1,241 irreducible k-points) on 4 vCPUs (AMD EPYC), summing to 21 s.", "Together these used 87 vCPU-minutes."]}}